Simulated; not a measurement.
{"formula": "AcAgOS", "space_group": "P4/nmm", "property": "relaxed structure and formation energy", "method": {"name": "r²SCAN", "program": "dft", "known_error": "On compounds other than oxides and halides in our tests, it missed measured formation enthalpies by 0.06 eV per atom and volumes by 1.6% on average."}, "notes": ["A learned potential took the relaxation's first steps, and DFT finished it. No distortion of lower symmetry was looked for, except any that an order of spins or orbitals brings, so the crystal may be unstable against one.", "The values with spin–orbit coupling rest on a further run, with no atom moved. All the others leave it out.", "The hull is built from a list of measured and predicted phases of these elements, in the same method. Most of those were relaxed by a learned potential and then loosely by DFT, which in a few left the potential's cell as it was.", "In our tests the cohesive energies of 22 transition metals missed by 0.4 eV per atom on average, and a compound carries its elements' errors in proportion.", "Our list of phases has no other structure of this formula, so none was compared.", "Actinium has no stable isotope, so this crystal is radioactive.", "r²SCAN puts Cu's and Ag's filled d levels too high, so such a compound's gap is typically 0.6 to 1.1 eV too narrow, and can close."], "values": {"formation_energy_eV_per_atom": -2.218, "energy_above_hull_meV_per_atom": 0, "cohesive_energy_eV_per_atom": 5.27, "band_gap_eV": 1.61, "gap_is_direct": true, "least_direct_gap_eV": 1.61, "density_g_per_cm3": 7.91, "volume_Å3_per_atom": 20.1, "magnetic_order": "none", "formation_energy_with_spin_orbit_eV_per_atom": -2.214, "band_gap_with_spin_orbit_eV": 1.57, "least_direct_gap_with_spin_orbit_eV": 1.57, "dimensions_of_bonding": 3, "is_polar": false, "nearest_neighbours_Å": {"Ac–O": 2.46, "Ag–S": 2.68}, "neighbours": {"Ag": "4 S at 2.68 Å and 4 Ag at 2.95 Å [AgS₄ tetrahedron, angles 102 to 113°]", "Ac": "4 O at 2.46 Å and 4 S at 3.37 Å", "O": "4 Ac at 2.46 Å", "S": "4 Ag at 2.68 Å and 4 Ac at 3.37 Å"}, "shortest_distances_of_other_pairs_Å": {"Ag–Ac": 3.91, "Ac–Ac": 3.94}, "lowest_mixture_of_other_formulas": [{"formula": "Ac2O2S", "space_group": "P-3m1", "share_of_atoms": 0.625, "formation_energy_eV_per_atom": -3.413, "structure_is_by_analogy": true}, {"formula": "Ag2S", "space_group": "Cmcm", "share_of_atoms": 0.375, "formation_energy_eV_per_atom": -0.125, "structure_is_from": "the Materials Project"}], "energy_above_that_mixture_meV_per_atom": -38}, "structure": {"origin_choice": 2, "cell": {"a": 4.176, "c": 9.219}, "sites": [["Ag", "2a", 0.75, 0.25, 0], ["Ac", "2c", 0.25, 0.25, 0.3587], ["O", "2b", 0.75, 0.25, 0.5], ["S", "2c", 0.25, 0.25, 0.8171]], "relaxed_in": "r²SCAN", "before_relaxation": {"source": "a calculated one from the Alexandria database", "space_group": "P4/nmm", "origin_choice": 2, "cell": {"a": 4.2, "c": 9.222}, "sites": [["Ag", "2a", 0.75, 0.25, 0], ["Ac", "2c", 0.25, 0.25, 0.3589], ["O", "2b", 0.75, 0.25, 0.5], ["S", "2c", 0.25, 0.25, 0.8159]]}}, "notes_on_the_results": {"notes": ["Through its 4 S, Ag shares edges with 4 Ag and 4 Ac, and corners with 4 Ag (Ag–S–Ag 102°) and 8 Ac. Through its 4 O and 4 S, Ac shares faces with 4 Ac, edges with 4 Ag and 4 Ac, and corners with 8 Ag and 4 Ac.", "The formation energy is relative to fcc Ag, fcc Ac, O₂ molecules and orthorhombic S₈.", "The relaxed crystal is itself among the listed phases, one from Alexandria.", "No moments survive from a start with parallel spins.", "The band gap is direct, at Γ."]}, "run_times": {"relaxation_and_ground_state": ["The learned potential PET-MAD, first guess at the structure, which DFT may not use (8 atoms): 14 s on 4 vCPUs (AMD EPYC).", "r²SCAN single point, 3 runs (8 atoms): from 13 s (75 k-points) to 37 s (64 k-points, spin-polarised) on 4 vCPUs (Intel Xeon), summing to 79 s.", "r²SCAN relaxation (8 atoms, 64 k-points, 7 steps): 54 s on 4 vCPUs (Intel Xeon).", "r²SCAN single point with band energies, 2 runs (8 atoms, 64 k-points): 17 s (bands at 3 k-points) and 31 s (bands at 58 k-points) on 4 vCPUs (Intel Xeon).", "r²SCAN+SOC single point with band energies (8 atoms, 75 k-points, bands at 9 k-points): 65 s on 4 vCPUs (Intel Xeon).", "Together these used 17 vCPU-minutes."]}}